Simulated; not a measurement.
{"material": "amorphous SiO₂/largely crystalline HfO₂ with an oxide layer of Pa, at 3.6×10¹⁴ cations/cm²", "family": "thinner and thicker dipole layers between amorphous silica and largely crystalline hafnia", "design": {"dopant": "Pa", "codopant": null, "share": 50, "cations": 4}, "added_cations_1e14_per_cm2": {"Pa": 3.63}, "method": "Learned potentials made this structure. NEP89 quenched the two films, and PET-MAD relaxed them, and then, with every mass set to 25 u, melted the middle of the stack at 5000 K, held it at 3200 K for 4.5 ps, cooled it to 1400 K in 9 ps and then to 100 K, and relaxed it. r²SCAN at 500 eV (PAW, Γ point, dipole correction) then relaxed it for up to 12 steps, towards 0.12 eV/Å. Atoms tagged 0 stayed where the potentials put them, and those tagged 2 moved as one body. The undoped stacks' and crystalline oxides' values were calculated beforehand in the DFT code, with the same PAW files. A threshold shift is the vacuum step of a blank, which is the same stack with a layer of HfO₂, less this stack's. The blank's layer has as many cations as this one. What HSE06 adds to the blank is taken from a blank with eight. No cell was tested for whether bonds still join the silica to the hafnia.", "check_against_measurements": "At this dose the method failed its check. With La, Al and Y, mean shifts from the blank were 0.165 V off, where predicting no shift gives 0.166, though the three came out in the measured order. From the stack with no layer, which wasn't the check's zero, they were 0.05 V off. The measured values were interpolated or scaled from other doses, and the other elements and quantities are unchecked at this one. No measured shift was compared for Pa.", "limits": "There is no silicon channel, gate metal or fixed charge, and the layer was put at the interface by hand. The potentials have no explicit long-range electrostatics. PET-MAD's energies favour large dipoles more than r²SCAN's do, so it probably exaggerates differences between layers. The slab's free faces can set its gap. The melt's height is fixed by an assumed volume for each oxide, which the added thickness mostly repeats.", "note": "This is one small glass. Its step scatters from glass to glass by 0.6 to 1.2 V, depending on the layer, so only the mean of many is a prediction. A state's shares are as the DFT code divides it among the atoms, and another division would give other shares.", "zero_of_the_shifts": "The blank only adds HfO₂ to HfO₂, which should shift nothing, yet its vacuum step lies 0.21 ± 0.05 V from that of the stack with no layer, for an unknown cause. So the zero of these shifts is unsure by about that much, and those from the blank were mostly more negative than the measured ones.", "threshold_shift_of_all_cells_V": {"mean": -0.233, "standard_error": 0.067, "cells": 126, "mean_from_the_stack_with_no_layer": -0.027}, "r2SCAN": {"vacuum_step_hafnia_less_silica_eV": -1.022, "slab_gap_eV": 2.934, "highest_filled_state_shares": {"Si": 0.01, "O": 0.93, "Hf": 0.05, "Pa": 0.01}, "lowest_empty_state_shares": {"Si": 0.0, "O": 0.13, "Hf": 0.01, "Pa": 0.86}, "threshold_shift_V": -0.798, "largest_force_left_eV_per_angstrom": 0.081, "dopants": {"Pa": {"effective_coordination_number": 5.18, "oxygen_bond_angstrom": 2.161, "share_of_its_oxygens_on_Si": 0.28, "share_of_its_oxygens_on_Hf": 0.67}}, "Si_O_Si_bridges": 45, "oxygens_on_one_Si": 6, "O_O_bonds": 0}, "structure_from_the_learned_potentials": {"cell_angstrom": [10.5, 10.5, 28.0], "elements": "Si Si Si O O O O O Si O O O O O O O O O Si O Si O O O Si O O O O O Si O Si O O Si Si O Si Si Si O O O Si O O O Si O O Si O Si Si O O O O O O O O Si O O O Si Si O Si Si Hf O O Hf Hf O Hf O O O O O O Hf O Hf O Hf Hf O O Hf Hf O O O O Hf O O Hf O O O O Hf Hf Hf O Hf O O O O O Hf O O O O O Hf O Hf Hf O Hf O O O Hf O Hf O O O O O Hf O O O Pa Pa O Pa O O O O O Pa O O O O", "tags": "10100011001001011011010010101011010110001111011001101101000110010101100012212221222112122222121212221112112111221111212111212122111122222121112111111111111111", "positions_angstrom": [[4.656, 8.026, 11.304], [5.356, 6.507, 5.819], [5.515, 1.659, 9.177], [4.18, 5.397, 5.658], [1.628, 4.806, 5.586], [1.114, 8.47, 7.753], [4.742, 2.613, 10.232], [5.48, 1.442, 12.448], [8.049, 5.33, 6.031], [6.78, 2.412, 8.484], [0.477, 1.629, 12.583], [6.089, 2.103, 5.967], [2.906, 4.525, 7.882], [0.167, 4.383, 16.151], [0.042, 10.028, 5.954], [4.968, 3.584, 16.847], [4.898, 6.664, 12.186], [6.75, 5.894, 5.226], [2.803, 5.62, 9.093], [5.351, 7.945, 9.825], [1.043, 8.726, 6.161], [3.04, 8.05, 11.137], [2.514, 9.02, 5.602], [9.442, 9.755, 8.287], [0.476, 1.947, 9.375], [4.476, 9.098, 7.505], [2.6, 5.425, 12.825], [7.927, 3.803, 6.539], [2.246, 10.221, 12.201], [8.487, 1.21, 6.736], [0.301, 4.617, 10.139], [1.654, 1.223, 10.207], [0.017, 8.71, 8.911], [0.125, 4.019, 11.624], [3.513, 2.834, 5.945], [1.851, 1.217, 11.823], [9.846, 2.592, 11.883], [0.571, 7.324, 5.5], [4.574, 1.642, 6.318], [4.758, 7.742, 8.339], [4.529, 2.586, 11.844], [9.642, 1.956, 10.357], [6.077, 0.42, 10.095], [2.993, 2.267, 12.229], [0.358, 5.767, 5.939], [0.908, 3.473, 9.191], [0.741, 9.074, 10.311], [5.62, 6.753, 7.402], [9.351, 6.058, 8.465], [1.372, 5.814, 9.892], [9.279, 4.972, 9.646], [4.083, 9.208, 5.924], [3.77, 5.182, 10.321], [0.678, 8.708, 14.375], [9.804, 0.37, 7.158], [9.588, 7.443, 9.225], [4.896, 7.964, 5.2], [0.142, 5.61, 7.56], [4.504, 1.344, 7.923], [7.567, 10.435, 12.456], [9.944, 6.334, 19.074], [0.369, 1.413, 7.863], [4.37, 0.25, 5.5], [3.928, 5.366, 11.916], [9.456, 5.36, 5.204], [0.902, 8.111, 12.827], [3.315, 7.041, 8.505], [1.695, 8.817, 11.604], [6.154, 0.139, 11.722], [8.207, 6.273, 7.351], [3.06, 4.377, 6.259], [7.349, 2.369, 6.948], [6.383, 7.54, 17.31], [9.946, 5.175, 22.744], [6.45, 7.982, 22.799], [8.147, 10.022, 18.696], [1.2, 9.133, 22.368], [9.948, 10.425, 22.745], [8.197, 3.882, 22.373], [2.81, 3.787, 18.343], [1.198, 7.663, 20.978], [1.197, 5.139, 20.786], [2.947, 5.175, 22.74], [10.042, 9.881, 14.352], [4.621, 1.07, 17.109], [2.948, 1.3, 21.27], [10.069, 3.815, 18.706], [8.2, 9.132, 22.373], [6.445, 2.732, 22.8], [6.447, 1.296, 21.275], [1.198, 3.883, 22.368], [8.196, 2.412, 20.986], [6.41, 1.009, 19.077], [2.949, 6.549, 21.27], [8.197, 4.895, 18.655], [4.707, 10.388, 20.787], [6.521, 6.286, 19.052], [2.949, 7.985, 22.795], [4.704, 5.14, 20.788], [4.699, 3.883, 22.37], [2.162, 9.066, 14.944], [3.002, 6.115, 19.261], [1.204, 10.335, 18.662], [8.199, 7.662, 20.984], [4.71, 8.752, 16.923], [6.823, 1.554, 15.274], [8.197, 5.136, 20.79], [2.713, 8.148, 16.652], [9.942, 7.662, 17.382], [3.088, 2.421, 16.95], [4.701, 7.664, 20.982], [9.946, 1.297, 21.272], [2.854, 9.047, 18.587], [6.452, 3.712, 18.866], [9.882, 9.011, 18.962], [6.195, 6.806, 15.304], [8.198, 10.387, 20.79], [6.453, 2.141, 17.372], [6.448, 5.173, 22.747], [9.998, 1.074, 19.12], [2.822, 3.744, 15.36], [1.381, 6.559, 17.232], [1.197, 10.388, 20.786], [9.91, 2.261, 17.409], [9.951, 7.985, 22.796], [4.602, 10.122, 18.605], [4.702, 9.133, 22.37], [1.196, 2.412, 20.978], [1.258, 5.178, 18.69], [9.603, 2.204, 15.329], [6.364, 8.992, 18.835], [3.136, 6.569, 15.246], [6.45, 6.547, 21.274], [4.699, 2.414, 20.98], [9.948, 6.548, 21.272], [6.449, 10.423, 22.749], [2.95, 10.426, 22.738], [6.657, 4.212, 14.583], [2.946, 2.735, 22.794], [1.276, 1.459, 17.134], [4.692, 4.84, 18.707], [2.956, 1.028, 19.132], [9.949, 2.735, 22.797], [0.88, 9.124, 17.067], [8.389, 0.75, 14.323], [8.658, 4.334, 15.078], [8.287, 0.932, 17.256], [4.919, 5.26, 15.177], [8.32, 6.077, 17.002], [4.795, 4.075, 12.458], [8.15, 8.661, 17.04], [9.922, 5.204, 13.772], [0.084, 7.408, 15.199], [1.393, 5.38, 14.672], [5.261, 9.314, 12.028], [8.106, 3.47, 17.052], [4.765, 6.116, 17.22], [8.615, 2.66, 12.898]]}, "structure_after_r2SCAN": {"cell_angstrom": [10.5, 10.5, 28.0], "elements": "Si Si Si O O O O O Si O O O O O O O O O Si O Si O O O Si O O O O O Si O Si O O Si Si O Si Si Si O O O Si O O O Si O O Si O Si Si O O O O O O O O Si O O O Si Si O Si Si Hf O O Hf Hf O Hf O O O O O O Hf O Hf O Hf Hf O O Hf Hf O O O O Hf O O Hf O O O O Hf Hf Hf O Hf O O O O O Hf O O O O O Hf O Hf Hf O Hf O O O Hf O Hf O O O O O Hf O O O Pa Pa O Pa O O O O O Pa O O O O", "tags": "10100011001001011011010010101011010110001111011001101101000110010101100012212221222112122222121212221112112111221111212111212122111122222121112111111111111111", "positions_angstrom": [[4.765, 8.017, 11.283], [5.356, 6.507, 5.819], [5.532, 1.634, 9.172], [4.18, 5.397, 5.658], [1.628, 4.806, 5.586], [1.114, 8.47, 7.753], [4.764, 2.584, 10.228], [5.54, 1.416, 12.445], [8.049, 5.33, 6.031], [6.78, 2.412, 8.484], [0.555, 1.56, 12.512], [6.089, 2.103, 5.967], [2.906, 4.525, 7.882], [0.522, 4.202, 16.048], [0.042, 10.028, 5.954], [5.335, 3.592, 16.683], [4.995, 6.634, 12.141], [6.75, 5.894, 5.226], [2.833, 5.614, 9.09], [5.424, 7.93, 9.792], [1.043, 8.726, 6.161], [3.155, 8.052, 11.076], [2.514, 9.02, 5.602], [9.442, 9.755, 8.287], [0.526, 1.959, 9.35], [4.476, 9.098, 7.505], [2.702, 5.356, 12.756], [7.927, 3.803, 6.539], [2.392, 10.233, 12.096], [8.487, 1.21, 6.736], [0.328, 4.618, 10.116], [1.755, 1.289, 10.152], [0.017, 8.71, 8.911], [0.192, 3.969, 11.578], [3.513, 2.834, 5.945], [1.952, 1.224, 11.762], [9.932, 2.545, 11.837], [0.571, 7.324, 5.5], [4.574, 1.642, 6.318], [4.758, 7.742, 8.339], [4.604, 2.565, 11.837], [9.698, 1.908, 10.33], [6.126, 0.409, 10.092], [3.065, 2.278, 12.238], [0.358, 5.767, 5.939], [0.891, 3.492, 9.126], [0.806, 9.099, 10.266], [5.62, 6.753, 7.402], [9.351, 6.058, 8.465], [1.415, 5.804, 9.906], [9.299, 4.983, 9.657], [4.083, 9.208, 5.924], [3.851, 5.162, 10.269], [0.965, 8.696, 14.281], [9.804, 0.37, 7.158], [9.598, 7.441, 9.232], [4.896, 7.964, 5.2], [0.142, 5.61, 7.56], [4.504, 1.344, 7.923], [7.688, 10.473, 12.445], [10.345, 6.293, 18.86], [0.369, 1.413, 7.863], [4.37, 0.25, 5.5], [4.024, 5.34, 11.854], [9.456, 5.36, 5.204], [1.034, 8.13, 12.728], [3.315, 7.041, 8.505], [1.814, 8.836, 11.51], [6.257, 0.132, 11.721], [8.207, 6.273, 7.351], [3.06, 4.377, 6.259], [7.349, 2.369, 6.948], [6.734, 7.522, 17.099], [10.34, 5.14, 22.528], [6.843, 7.947, 22.584], [8.534, 9.994, 18.481], [1.594, 9.098, 22.153], [10.342, 10.39, 22.53], [8.591, 3.847, 22.158], [3.191, 3.737, 18.21], [1.592, 7.628, 20.762], [1.59, 5.104, 20.57], [3.341, 5.14, 22.524], [10.334, 9.874, 14.358], [5.012, 1.061, 16.924], [3.342, 1.264, 21.054], [10.454, 3.757, 18.557], [8.594, 9.097, 22.157], [6.839, 2.697, 22.585], [6.841, 1.261, 21.059], [1.591, 3.848, 22.152], [8.589, 2.376, 20.771], [6.83, 0.979, 18.87], [3.343, 6.514, 21.054], [8.585, 4.852, 18.457], [5.1, 10.353, 20.572], [6.918, 6.256, 18.816], [3.343, 7.95, 22.58], [5.097, 5.104, 20.572], [5.092, 3.848, 22.155], [2.491, 8.992, 14.76], [3.369, 6.098, 19.034], [1.59, 10.293, 18.457], [8.592, 7.627, 20.768], [5.097, 8.764, 16.695], [7.131, 1.658, 15.128], [8.591, 5.101, 20.574], [3.13, 8.097, 16.463], [10.302, 7.608, 17.194], [3.475, 2.391, 16.807], [5.094, 7.628, 20.766], [10.34, 1.262, 21.057], [3.262, 9.017, 18.39], [6.824, 3.692, 18.694], [10.26, 8.976, 18.754], [6.558, 6.784, 15.132], [8.591, 10.352, 20.575], [6.821, 2.149, 17.207], [6.841, 5.138, 22.531], [10.363, 1.029, 18.887], [3.198, 3.811, 15.266], [1.778, 6.432, 16.962], [1.59, 10.353, 20.57], [10.314, 2.241, 17.196], [10.345, 7.949, 22.58], [4.993, 10.098, 18.402], [5.095, 9.098, 22.155], [1.59, 2.377, 20.763], [1.63, 5.105, 18.501], [9.912, 2.169, 15.127], [6.74, 8.968, 18.624], [3.518, 6.568, 15.016], [6.843, 6.511, 21.058], [5.092, 2.378, 20.765], [10.341, 6.513, 21.056], [6.842, 10.388, 22.533], [3.343, 10.39, 22.523], [6.952, 4.253, 14.389], [3.34, 2.7, 22.578], [1.672, 1.417, 16.925], [5.061, 4.837, 18.506], [3.343, 1.007, 18.906], [10.342, 2.699, 22.582], [1.3, 9.029, 16.908], [8.646, 0.661, 14.319], [8.941, 4.23, 14.895], [8.668, 0.847, 16.972], [5.245, 5.257, 14.988], [8.758, 5.964, 16.753], [4.919, 4.065, 12.413], [8.524, 8.593, 16.85], [10.285, 5.184, 13.762], [0.374, 7.397, 15.096], [1.692, 5.384, 14.707], [5.397, 9.28, 12.027], [8.496, 3.406, 16.912], [5.085, 6.136, 17.023], [8.745, 2.644, 12.898]]}, "run_times": ["melt and quench of 2 cells with the learned potential PET-MAD, 64 runs (158 atoms): 2,570 to 5,644 s each on 4 vCPUs (AMD EPYC, Intel Xeon).", "r²SCAN relaxation, 128 runs (158 atoms): 248 to 4,506 s each on 16 vCPUs (AMD EPYC, Intel Xeon).", "HSE06 single point, 4 runs (158 atoms): 393 to 903 s each on 16 vCPUs (AMD EPYC, Intel Xeon)."]}